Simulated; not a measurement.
{"formula": "CaMgGa4", "space_group": "Immm", "property": "plasma frequency and Fermi velocity", "method": {"name": "r²SCAN", "program": "The DFT code and BoltzTraP2 26.3.1", "known_error": "In our tests on 28 metals, its plasma frequencies missed the measured ones by 13% in the median and were mostly too high, most of all in the magnets Fe and FeSn, at 1.7 and 2.6 times the measured."}, "notes": ["BoltzTraP2 interpolated the bands from 6141 irreducible k-points. The sums over the Fermi surface are at 300 K, without spin–orbit coupling. The plasma frequency is Drude's, unscreened. All electrons are taken to have one mean free path λ, which isn't calculated. Correlations that make electrons heavier are left out."], "structure": {"cell": {"a": 4.28, "b": 7.019, "c": 7.933}, "sites": [["Ca", "2a", 0, 0, 0], ["Mg", "2d", 0.5, 0, 0.5], ["Ga", "8l", 0, 0.198, 0.3353]], "relaxed_in": "r²SCAN", "starting_structure": "a calculated one from the Alexandria database"}, "values": {"plasma_frequency_eV": 4.55, "rms_fermi_velocity_1e5_m_per_s": 7.43, "resistivity_times_mean_free_path_1e-16_ohm_m2": 19.1, "lowest_plasma_frequency_eV": 4.11, "highest_plasma_frequency_eV": 4.96, "resistivity_times_mean_free_path_along_best_axis_1e-16_ohm_m2": 16.2, "resistivity_times_mean_free_path_along_worst_axis_1e-16_ohm_m2": 23.2}, "ground_state": {"method": "r²SCAN", "program": "dft", "energy_above_hull_meV_per_atom": 35, "magnetic_order": "none"}, "notes_on_the_results": {"notes": ["The plasma frequency is 4.96 eV along c, 4.54 along a and 4.11 along b, with a root mean square of 4.55. On their own k-mesh, these sums have 0.28 states per eV and atom at the Fermi level.", "The resistivity times λ is 16.2 × 10⁻¹⁶ Ω m² along c, 19.0 along a and 23.2 along b, with a harmonic mean of 19.1.", "The remaining notes are on the crystal's structure and ground state.", "The crystal lies 35 meV per atom above another structure of this formula, one from OQMD in space group P-6m2."]}, "run_times": {"this_property": ["r²SCAN single point with band energies (6 atoms, 360 k-points, bands at 112 k-points): 17 s on 4 vCPUs (AMD EPYC).", "r²SCAN single point with band energies, 9 runs (6 atoms, 360 k-points): from 6 s (bands at 320 k-points) to 23 s (bands at 3,070 k-points) on 16 vCPUs (AMD EPYC), summing to 2.0 min.", "BoltzTraP2, band interpolation and Boltzmann transport, 4 runs (6 atoms, 4 bands): from 7 s (112 irreducible k-points) to 28 s (2,178 irreducible k-points) on 4 vCPUs (AMD EPYC), summing to 51 s.", "BoltzTraP2, band interpolation and Boltzmann transport (6 atoms, 4 bands, 6,141 irreducible k-points): 1.7 min on 32 vCPUs (AMD EPYC).", "Together these used 91 vCPU-minutes."]}}